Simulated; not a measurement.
{"series": "Exchange of Me in AlHMe2 with a co-reactant, in the gas", "what_changes": "the co-reactant", "about": "These values are gathered from the members' own records, and the series may have further members that aren't given here. A pair of members is compared in the methods that have both. The methods disagree on it if two put it in opposite orders, each by more than any stated margin, and it's otherwise too close to tell if one is within that margin. Signs are counted likewise. A percentage is null where the mean size is within the margin. Agreement between methods doesn't show that they're right.", "quantities": [{"quantity": "the reaction's enthalpy at 298 K, in kJ/mol", "methods_and_checks": ["Single points, in Gaussian bases, on PBE0-D3(BJ) structures, with shared vibrational and spin–orbit terms. CCSD(T) is in a triple-zeta basis, with MP2's correction to quadruple zeta. A member may never have been made. The check that follows covers only the members that are marked as within it. On 30 measured exchange enthalpies (nearly all the mean, per ligand, of replacing all of a centre's halides, methyls or hydrides with HF or water), ωB97M-V is off by a mean of 5 kJ/mol (11%), and passes the marks that were set beforehand."], "members": [{"member": "HF, which leaves F on the centre and gives H–Me", "note": "It's within the check.", "ωB97M-V": -191.8, "PBE0-D3(BJ)": -184.3, "r²SCAN-D4": -196.8, "ωB97M(2)": -193.1, "CCSD(T)": -195.2}, {"member": "NH3, which leaves NH2 on the centre and gives H–Me", "ωB97M-V": -101.2, "PBE0-D3(BJ)": -97.2, "r²SCAN-D4": -104.2, "ωB97M(2)": -102.9, "CCSD(T)": -104.3}, {"member": "H2O, which leaves OH on the centre and gives H–Me", "ωB97M-V": -143.6, "PBE0-D3(BJ)": -137.4, "r²SCAN-D4": -148.2, "ωB97M(2)": -145.4, "CCSD(T)": -146.7}], "agreement": {"margin": 4.0, "all methods": {"on_each_member's_sign": {"agree": 3, "disagree": 0}, "on_each_pair's_order": {"agree": 3, "disagree": 0}}, "PBE0-D3(BJ) against ωB97M-V": {"on_each_member's_sign": {"agree": 3, "disagree": 0}, "on_each_pair's_order": {"agree": 3, "disagree": 0}, "mean_difference": 5.9, "mean_absolute_difference_as_percent_of_the_mean_size": 4.1, "mean_absolute_difference_in_changes_between_members_as_percent_of_their_mean_size": 3.9}, "r²SCAN-D4 against ωB97M-V": {"on_each_member's_sign": {"agree": 3, "disagree": 0}, "on_each_pair's_order": {"agree": 3, "disagree": 0}, "mean_difference": -4.2, "mean_absolute_difference_as_percent_of_the_mean_size": 2.9, "mean_absolute_difference_in_changes_between_members_as_percent_of_their_mean_size": 2.2}, "ωB97M(2) against ωB97M-V": {"on_each_member's_sign": {"agree": 3, "disagree": 0}, "on_each_pair's_order": {"agree": 3, "disagree": 0}, "mean_difference": -1.6, "mean_absolute_difference_as_percent_of_the_mean_size": 1.1, "mean_absolute_difference_in_changes_between_members_as_percent_of_their_mean_size": 0.6}, "CCSD(T) against ωB97M-V": {"on_each_member's_sign": {"agree": 3, "disagree": 0}, "on_each_pair's_order": {"agree": 3, "disagree": 0}, "mean_difference": -3.2, "mean_absolute_difference_as_percent_of_the_mean_size": 2.2, "mean_absolute_difference_in_changes_between_members_as_percent_of_their_mean_size": 0.3}}}, {"quantity": "the saddle point's enthalpy over the separate reactants at 298 K, in kJ/mol", "methods_and_checks": ["Single points, in Gaussian bases, on PBE0-D3(BJ) structures, with shared vibrational and spin–orbit terms. CCSD(T) is in a triple-zeta basis, with MP2's correction to quadruple zeta. A member may never have been made. The check that follows covers only the members that are marked as within it. A check on 9 measured activation energies (of β-hydride elimination from alkyls of B, Al and Ga, and of the decay of SiH4, Si2H6 and GeH4) missed its marks, as only 5 gave a saddle in PBE0. With ωB97M-V added for such saddles, 9 of the same cases give one, and ωB97M-V is off by a mean of 10 kJ/mol (6.3%), and most on Si2H6, whose saddle lies under its products. Its changes between like molecules are 83% off, and too few are clear for a verdict. Any complex of the two reactants isn't calculated here. Where a Lewis acid meets a base such as NH3 or H2O, the barrier from their complex can be higher by 100 kJ/mol or more."], "members": [{"member": "HF, which leaves F on the centre and gives H–Me", "note": "The saddle lies below the separate reactants, which first bind to each other.", "ωB97M-V": -26.3, "PBE0-D3(BJ)": -31.1, "r²SCAN-D4": -40.6, "ωB97M(2)": -21.5, "CCSD(T)": -21.0}, {"member": "NH3, which leaves NH2 on the centre and gives H–Me", "ωB97M-V": 17.6, "PBE0-D3(BJ)": 3.0, "r²SCAN-D4": -4.5, "ωB97M(2)": 21.0, "CCSD(T)": 19.2}, {"member": "H2O, which leaves OH on the centre and gives H–Me", "note": "The saddle lies below the separate reactants, which first bind to each other.", "ωB97M-V": -12.1, "PBE0-D3(BJ)": -21.8, "r²SCAN-D4": -32.6, "ωB97M(2)": -8.1, "CCSD(T)": -8.9}], "agreement": {"margin": 4.0, "all methods": {"on_each_member's_sign": {"agree": 2, "disagree": 1}, "on_each_pair's_order": {"agree": 3, "disagree": 0}}, "PBE0-D3(BJ) against ωB97M-V": {"on_each_member's_sign": {"agree": 2, "disagree": 0, "too_close_to_tell": 1}, "on_each_pair's_order": {"agree": 3, "disagree": 0}, "mean_difference": -9.7, "mean_absolute_difference_as_percent_of_the_mean_size": 52.0, "mean_absolute_difference_in_changes_between_members_as_percent_of_their_mean_size": 22.3}, "r²SCAN-D4 against ωB97M-V": {"on_each_member's_sign": {"agree": 2, "disagree": 1}, "on_each_pair's_order": {"agree": 3, "disagree": 0}, "mean_difference": -19.0, "mean_absolute_difference_as_percent_of_the_mean_size": 101.6, "mean_absolute_difference_in_changes_between_members_as_percent_of_their_mean_size": 17.8}, "ωB97M(2) against ωB97M-V": {"on_each_member's_sign": {"agree": 3, "disagree": 0}, "on_each_pair's_order": {"agree": 3, "disagree": 0}, "mean_difference": 4.07, "mean_absolute_difference_as_percent_of_the_mean_size": 21.8, "mean_absolute_difference_in_changes_between_members_as_percent_of_their_mean_size": 3.2}, "CCSD(T) against ωB97M-V": {"on_each_member's_sign": {"agree": 3, "disagree": 0}, "on_each_pair's_order": {"agree": 3, "disagree": 0}, "mean_difference": 3.37, "mean_absolute_difference_as_percent_of_the_mean_size": 18.0, "mean_absolute_difference_in_changes_between_members_as_percent_of_their_mean_size": 8.4}}}]}